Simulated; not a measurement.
{"formula": "CuZn", "space_group": "Pm-3m", "property": "sound speeds, the Debye temperature, and rough estimates of the thermal conductivity", "method": {"name": "Christoffel's equation for sound, starting from the crystal as relaxed in rVV10", "program": "VASP 6.6.1", "run_in": "rVV10", "by_quantity": ["Debye temperature, longitudinal speed of sound, transverse speed of sound: rVV10, from the elastic constants"], "in_general": "The elastic constants, from strained cells in the ground state's own method, give the speeds and the Debye temperature. Cahill's model gives the conductivity of a glass, and Slack's formula a rough one for the crystal, with no scattering calculated and the anharmonicity guessed from Poisson's ratio. In our test on 51 measured crystals, with r²SCAN's elastic constants, Slack's was typically off by a factor of 2.6, either way. The ground state's own program gives the stresses. Our own scripts fit the elastic constants to them, and apply the published formulas."}, "structure": {"cell": {"a": 2.978}, "sites": [["Cu", "1a", 0, 0, 0], ["Zn", "1b", 0.5, 0.5, 0.5]], "relaxed_in": "rVV10", "starting_structure": "a measured one from the Crystallography Open Database"}, "values": {"longitudinal_sound_speed_of_a_polycrystal_in_km/s": 4.38, "shear_sound_speed_of_a_polycrystal_in_km/s": 1.97, "Debye_mean_of_the_sound_speeds_in_km/s": 1.96, "highest_sound_speed_in_any_direction_in_km/s": 5.23, "lowest_sound_speed_in_any_direction_in_km/s": 0.81, "acoustic_impedance_of_a_polycrystal_in_MRayl": 35.5, "Debye_temperature_from_the_elastic_constants_in_K": 247, "least_lattice_thermal_conductivity_at_300_K_by_Cahill's_model_in_W/(m_K)": 0.76, "lattice_thermal_conductivity_at_300_K_by_Slack's_formula_in_W/(m_K)": null}, "notes_on_the_results": {"notes": ["Sound, from the elastic constants by VASP's rVV10: in a polycrystal 4.38 km/s lengthwise and 1.97 in shear, from a bulk modulus of 114 GPa, a shear modulus of 31.5 GPa and a density of 8.11 g/cm³. Its acoustic impedance is 35.5 MRayl.", "The three waves' speeds in km/s are 3.86, 3.17 and 3.17 along a. Over all directions they range from 0.81 to 5.23.", "Debye temperature: 247 K, from a mean speed of 1.96 km/s, which is over the single crystal's directions and weights the slowest waves most.", "Cahill's model gives 0.76 W/(m K) at 300 K for the conductivity that its lattice would have as a glass, which is roughly the least that it could have.", "In rVV10 it is a metal, whose electrons carry and scatter heat, so Slack's estimate is left out."]}, "run_times": {"this_calculation": ["The learned potential PET-OMat, finite-difference Hessian to precondition DFT's relaxation, 2 runs (2 atoms): 1 s each on 4 vCPUs (Intel Xeon).", "VASP, rVV10 relaxation in a fixed cell for the elastic constants, 2 runs (2 atoms, 27×27×27 k-mesh, 1 step): 3.3 to 3.6 min each on 16 vCPUs (Intel Xeon).", "Together these used 1.9 vCPU-hours."]}}